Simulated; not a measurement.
{"material": "amorphous SiO₂/largely crystalline HfO₂ with an oxide layer of 50% Al and 50% Sn", "family": "dipole layers between amorphous silica and largely crystalline hafnia", "design": {"dopant": "Al", "codopant": "Sn", "share": 50}, "added_cations_1e14_per_cm2": {"Al": 3.63, "Sn": 3.63}, "method": "Learned potentials made this structure. NEP89 quenched the two films, and PET-MAD relaxed them, and then, with every mass set to 25 u, melted the middle of the stack at 5000 K, held it at 3200 K for 4.5 ps, cooled it to 1400 K in 9 ps and then to 100 K, and relaxed it. r²SCAN at 500 eV (PAW, Γ point, dipole correction) then relaxed it for up to 12 steps, towards 0.12 eV/Å. Atoms tagged 0 stayed where the potentials put them, and those tagged 2 moved as one body. The undoped stacks' and crystalline oxides' values were calculated beforehand in the DFT code, with the same PAW files. A threshold shift is the vacuum step of a blank, which is the same stack with a layer of HfO₂, less this stack's.", "check_against_measurements": "This method missed its check: for six elements, differences between mean shifts were 0.32 V off, where 0.25 was allowed and predicting no change gives 0.44. That supports a large change's direction, and not its size. The other quantities are unchecked. Measured with Al alone, in other stacks: +40 mV for each 10¹⁴/cm² (Suarez-Segovia et al., IEEE Electron Device Letters), and +0.12 V for 0.56 nm of its oxide (Zheng et al., IEEE Transactions on Electron Devices, 2022). No measured shift was compared for Sn.", "limits": "There is no silicon channel, gate metal or fixed charge, and the layer was put at the interface by hand. The potentials have no explicit long-range electrostatics. PET-MAD's energies favour large dipoles more than r²SCAN's do, so it probably exaggerates differences between layers. The slab's free faces can set its gap. The melt's height is fixed by an assumed volume for each oxide, which the added thickness mostly repeats.", "note": "This is one small glass. Its step scatters from glass to glass by 0.6 to 1.2 V, depending on the layer, so only the mean of many is a prediction. A state's shares are as the DFT code divides it among the atoms, and another division would give other shares.", "zero_of_the_shifts": "The blank only adds HfO₂ to HfO₂, which should shift nothing, yet its vacuum step lies 0.26 ± 0.05 V from that of the stack with no layer, for an unknown cause. So the zero of these shifts is unsure by about that much, and those from the blank were mostly more negative than the measured ones.", "threshold_shift_of_all_cells_V": {"mean": 0.034, "standard_error": 0.079, "cells": 118, "mean_from_the_stack_with_no_layer": 0.298}, "r2SCAN": {"vacuum_step_hafnia_less_silica_eV": -1.484, "slab_gap_eV": 2.588, "highest_filled_state_shares": {"O": 0.95, "Si": 0.0, "Hf": 0.0, "Sn": 0.0, "Al": 0.04}, "lowest_empty_state_shares": {"O": 0.56, "Si": 0.03, "Hf": 0.03, "Sn": 0.38, "Al": 0.01}, "threshold_shift_V": 0.937, "largest_force_left_eV_per_angstrom": 0.129, "dopants": {"Al": {"effective_coordination_number": 3.88, "oxygen_bond_angstrom": 1.765, "share_of_its_oxygens_on_Si": 0.29, "share_of_its_oxygens_on_Hf": 0.5}, "Sn": {"effective_coordination_number": 4.42, "oxygen_bond_angstrom": 2.006, "share_of_its_oxygens_on_Si": 0.18, "share_of_its_oxygens_on_Hf": 0.59}}, "Si_O_Si_bridges": 43, "oxygens_on_one_Si": 10, "O_O_bonds": 0}, "structure_from_the_learned_potentials": {"cell_angstrom": [10.5, 10.5, 29.0], "elements": "O O Si Si O O O O O Si O O O Si Si Si O O Si O Si O O Si O Si O Si O O O O O O O Si Si O Si O Si Si Si O O O Si Si O Si O O O O Si O O Si O O O O O O Si O O O O O Si O Hf O O O O Hf Hf Hf O O O O O Hf O Hf O Hf O O O O Hf Hf O O Hf O O O Hf Hf Hf O O O O Hf O O Hf O O Hf Hf O O O O O O O O Hf O Hf O O O O Hf O O O Hf Hf O Hf O O Hf O O O Sn Al O O Sn O O O O O Al Al O Al O Sn O O O Sn", "tags": "0101110001010011111010110011101101100000001000010100000110111011010100112212122211112121211122221212111212221122211211221221111211121221222112121111111111111111111111", "positions_angstrom": [[4.548, 9.423, 6.284], [9.845, 3.538, 9.319], [1.286, 8.733, 8.893], [0.437, 2.431, 9.774], [3.292, 2.463, 12.754], [3.626, 0.832, 10.72], [8.358, 1.677, 8.454], [8.595, 7.397, 7.747], [8.01, 4.345, 7.559], [5.121, 6.91, 10.026], [7.079, 8.586, 5.794], [10.38, 1.259, 10.696], [4.397, 6.359, 8.671], [4.321, 5.8, 7.174], [4.476, 10.389, 14.899], [3.191, 0.898, 12.292], [6.088, 8.218, 9.926], [7.938, 4.719, 12.224], [7.608, 5.908, 11.192], [0.946, 1.65, 8.436], [9.325, 7.329, 9.202], [2.76, 8.645, 8.205], [5.936, 1.361, 9.677], [4.126, 3.648, 12.021], [8.089, 6.135, 5.568], [7.242, 4.876, 6.215], [5.696, 0.825, 15.36], [4.407, 1.884, 9.752], [4.111, 0.128, 13.332], [6.336, 0.711, 5.312], [3.91, 7.372, 11.049], [2.996, 4.852, 12.206], [6.229, 2.314, 7.351], [7.586, 2.121, 12.23], [0.749, 3.787, 13.264], [0.662, 1.818, 6.825], [0.393, 9.435, 6.218], [3.767, 2.085, 8.286], [6.037, 2.273, 5.754], [2.039, 2.406, 6.249], [8.977, 3.139, 8.023], [6.831, 1.205, 8.352], [0.446, 10.453, 11.475], [0.237, 0.528, 5.919], [6.647, 10.227, 7.731], [4.456, 2.57, 5.613], [3.451, 2.866, 6.868], [7.365, 8.634, 10.923], [1.895, 8.942, 5.776], [1.348, 4.353, 11.918], [9.952, 2.892, 6.74], [6.951, 3.549, 5.242], [3.434, 4.455, 7.151], [9.718, 8.455, 5.625], [8.378, 7.651, 6.16], [4.319, 3.339, 10.454], [1.464, 3.32, 10.674], [3.227, 8.516, 6.631], [9.714, 10.082, 12.404], [7.062, 3.443, 14.506], [1.685, 0.377, 12.437], [3.613, 6.975, 6.304], [5.531, 3.924, 12.647], [6.097, 5.707, 10.551], [6.135, 9.835, 6.234], [8.736, 6.038, 10.008], [0.512, 7.299, 9.07], [8.742, 8.64, 9.997], [0.296, 9.447, 7.831], [5.799, 5.492, 6.608], [7.086, 3.479, 12.865], [1.182, 9.41, 10.386], [1.616, 0.093, 22.228], [5.451, 8.847, 21.749], [9.616, 0.16, 19.743], [0.248, 0.097, 23.701], [4.255, 3.578, 19.32], [9.454, 1.843, 23.328], [1.616, 7.093, 22.227], [9.454, 8.841, 23.331], [9.557, 2.467, 18.68], [4.308, 5.831, 17.719], [1.167, 7.043, 20.03], [2.465, 7.159, 16.297], [5.496, 7.096, 23.707], [5.453, 1.909, 19.569], [8.308, 0.093, 23.756], [5.368, 5.501, 19.559], [2.728, 1.843, 21.944], [6.166, 4.718, 15.989], [1.187, 3.635, 20.203], [6.744, 3.632, 20.073], [0.249, 7.096, 23.702], [8.308, 3.594, 23.755], [4.201, 8.842, 23.332], [6.865, 7.093, 22.233], [1.521, 8.866, 18.114], [0.201, 5.349, 21.744], [2.827, 10.444, 17.85], [7.976, 1.843, 21.945], [6.905, 5.489, 18.134], [6.654, 6.82, 16.1], [4.582, 7.266, 15.977], [1.616, 3.593, 22.227], [5.37, 8.775, 19.541], [8.308, 7.092, 23.758], [5.497, 0.095, 23.706], [7.977, 5.344, 21.944], [4.964, 3.37, 16.745], [8.235, 3.879, 18.633], [7.979, 8.842, 21.945], [5.497, 3.595, 23.707], [4.2, 5.343, 23.333], [0.197, 1.857, 15.328], [9.474, 5.37, 18.997], [4.201, 1.842, 23.334], [0.231, 8.959, 19.668], [6.562, 7.132, 20.123], [0.202, 8.848, 21.744], [5.45, 5.348, 21.75], [6.771, 8.844, 18.062], [0.248, 3.594, 23.7], [3.056, 3.594, 23.755], [2.197, 3.962, 15.829], [1.836, 5.216, 18.393], [0.604, 1.82, 19.604], [4.042, 7.098, 19.925], [6.866, 0.092, 22.234], [1.603, 0.024, 20.073], [8.688, 0.473, 16.762], [7.873, 3.604, 16.715], [3.056, 0.093, 23.756], [2.656, 7.075, 18.416], [0.201, 1.848, 21.742], [2.73, 8.844, 21.941], [2.12, 1.89, 18.131], [9.452, 5.343, 23.329], [6.865, 3.594, 22.233], [5.45, 1.848, 21.749], [7.297, 1.757, 15.888], [8.331, 0.735, 14.373], [3.055, 7.093, 23.754], [8.03, 10.407, 18.554], [2.728, 5.344, 21.943], [3.271, 0.176, 15.968], [4.758, 5.66, 14.912], [8.078, 7.153, 17.484], [0.565, 5.272, 19.749], [6.643, 0.036, 20.139], [4.299, 0.294, 19.18], [0.741, 7.701, 15.47], [1.712, 7.756, 13.683], [7.104, 9.969, 11.719], [4.097, 8.599, 17.852], [4.851, 8.831, 14.9], [9.159, 8.457, 18.556], [1.115, 3.14, 14.827], [8.178, 0.507, 12.616], [6.797, 1.598, 18.098], [9.815, 0.403, 15.329], [0.859, 5.849, 11.527], [2.414, 6.901, 12.142], [9.65, 6.785, 16.208], [7.55, 7.35, 11.934], [0.316, 9.546, 15.512], [3.112, 3.794, 17.546]]}, "structure_after_r2SCAN": {"cell_angstrom": [10.5, 10.5, 29.0], "elements": "O O Si Si O O O O O Si O O O Si Si Si O O Si O Si O O Si O Si O Si O O O O O O O Si Si O Si O Si Si Si O O O Si Si O Si O O O O Si O O Si O O O O O O Si O O O O O Si O Hf O O O O Hf Hf Hf O O O O O Hf O Hf O Hf O O O O Hf Hf O O Hf O O O Hf Hf Hf O O O O Hf O O Hf O O Hf Hf O O O O O O O O Hf O Hf O O O O Hf O O O Hf Hf O Hf O O Hf O O O Sn Al O O Sn O O O O O Al Al O Al O Sn O O O Sn", "tags": "0101110001010011111010110011101101100000001000010100000110111011010100112212122211112121211122221212111212221122211211221221111211121221222112121111111111111111111111", "positions_angstrom": [[4.548, 9.423, 6.284], [9.849, 3.484, 9.343], [1.286, 8.733, 8.893], [0.478, 2.415, 9.801], [3.363, 2.311, 12.864], [3.641, 0.788, 10.704], [8.358, 1.677, 8.454], [8.595, 7.397, 7.747], [8.01, 4.345, 7.559], [5.222, 6.854, 9.987], [7.079, 8.586, 5.794], [10.558, 1.223, 10.777], [4.397, 6.359, 8.671], [4.321, 5.8, 7.174], [5.109, 10.105, 14.604], [3.333, 0.732, 12.299], [6.208, 8.145, 9.914], [8.033, 4.556, 12.06], [7.672, 5.793, 11.116], [0.946, 1.65, 8.436], [9.347, 7.302, 9.184], [2.76, 8.645, 8.205], [5.943, 1.332, 9.678], [4.286, 3.484, 12.107], [8.089, 6.135, 5.568], [7.242, 4.876, 6.215], [6.372, 0.531, 14.931], [4.414, 1.846, 9.742], [4.394, -0.029, 13.19], [6.336, 0.711, 5.312], [4.077, 7.351, 11.044], [3.218, 4.738, 12.27], [6.229, 2.314, 7.351], [7.887, 1.931, 12.087], [1.083, 3.706, 13.372], [0.662, 1.818, 6.825], [0.393, 9.435, 6.218], [3.767, 2.085, 8.286], [6.037, 2.273, 5.754], [2.039, 2.406, 6.249], [8.977, 3.139, 8.023], [6.831, 1.205, 8.352], [0.617, 10.362, 11.464], [0.237, 0.528, 5.919], [6.647, 10.227, 7.731], [4.456, 2.57, 5.613], [3.451, 2.866, 6.868], [7.45, 8.535, 10.967], [1.895, 8.942, 5.776], [1.519, 4.283, 11.972], [9.952, 2.892, 6.74], [6.951, 3.549, 5.242], [3.434, 4.455, 7.151], [9.718, 8.455, 5.625], [8.378, 7.651, 6.16], [4.345, 3.256, 10.519], [1.526, 3.318, 10.674], [3.227, 8.516, 6.631], [9.894, 9.823, 12.287], [7.587, 3.258, 14.367], [1.848, 0.183, 12.48], [3.613, 6.975, 6.304], [5.734, 3.501, 12.68], [6.156, 5.604, 10.482], [6.135, 9.835, 6.234], [8.79, 5.975, 9.94], [0.512, 7.299, 9.07], [8.8, 8.588, 10.018], [0.296, 9.447, 7.831], [5.799, 5.492, 6.608], [7.353, 3.253, 12.759], [1.336, 9.394, 10.354], [2.696, -0.275, 22.029], [6.531, 8.479, 21.55], [10.67, -0.213, 19.582], [1.328, -0.271, 23.502], [5.238, 3.244, 19.144], [10.534, 1.474, 23.129], [2.696, 6.725, 22.028], [10.534, 8.473, 23.132], [10.439, 1.987, 18.517], [5.333, 5.427, 17.485], [2.214, 6.659, 19.826], [3.377, 6.82, 16.129], [6.576, 6.728, 23.508], [6.388, 1.592, 19.431], [9.388, -0.276, 23.558], [6.392, 5.148, 19.369], [3.808, 1.475, 21.746], [6.978, 4.529, 15.916], [2.221, 3.236, 20.009], [7.77, 3.286, 19.873], [1.329, 6.728, 23.503], [9.388, 3.225, 23.556], [5.281, 8.473, 23.133], [7.945, 6.725, 22.034], [2.442, 8.454, 17.864], [1.281, 4.981, 21.545], [3.799, 10.04, 17.778], [9.056, 1.475, 21.746], [7.918, 5.198, 17.948], [7.49, 6.645, 15.96], [5.458, 7.09, 15.686], [2.696, 3.225, 22.028], [6.411, 8.453, 19.356], [9.388, 6.724, 23.559], [6.577, -0.273, 23.507], [9.057, 4.976, 21.745], [5.932, 2.938, 16.564], [9.222, 3.512, 18.375], [9.059, 8.474, 21.746], [6.577, 3.227, 23.508], [5.28, 4.974, 23.134], [1.192, 1.439, 15.076], [10.518, 4.867, 18.882], [5.281, 1.474, 23.135], [1.212, 8.56, 19.476], [7.611, 6.804, 19.904], [1.282, 8.479, 21.546], [6.53, 4.98, 21.551], [7.757, 8.635, 17.85], [1.328, 3.226, 23.501], [4.136, 3.226, 23.556], [3.151, 3.51, 15.601], [2.859, 4.813, 18.196], [1.575, 1.446, 19.403], [5.084, 6.727, 19.715], [7.946, -0.276, 22.035], [2.636, -0.365, 19.825], [9.39, 0.322, 16.544], [8.736, 3.32, 16.47], [4.136, -0.276, 23.557], [3.681, 6.659, 18.214], [1.281, 1.48, 21.544], [3.81, 8.475, 21.742], [3.125, 1.52, 17.969], [10.532, 4.975, 23.13], [7.945, 3.225, 22.034], [6.53, 1.48, 21.55], [7.861, 1.551, 15.749], [9.007, 0.736, 14.228], [4.135, 6.725, 23.556], [9.056, 10.195, 18.373], [3.808, 4.975, 21.744], [4.08, -0.258, 15.867], [5.641, 5.425, 14.74], [8.945, 6.942, 17.306], [1.606, 4.871, 19.579], [7.697, -0.301, 19.958], [5.311, -0.094, 19.063], [1.569, 7.538, 15.608], [2.274, 7.703, 13.745], [7.236, 9.831, 11.837], [5.085, 8.245, 17.664], [5.516, 8.552, 14.438], [10.09, 8.144, 18.438], [2.022, 2.78, 14.545], [8.455, 0.346, 12.581], [7.66, 1.307, 17.948], [10.502, 0.237, 15.132], [1.057, 5.796, 11.616], [2.657, 6.795, 12.155], [10.548, 6.425, 16.21], [7.614, 7.201, 11.915], [0.707, 9.22, 15.546], [4.063, 3.369, 17.318]]}, "run_times": ["melt and quench of 2 cells with the learned potential PET-MAD, 64 runs (166 atoms): 2,218 to 4,771 s each on 4 vCPUs (AMD EPYC, Intel Xeon).", "r²SCAN relaxation, 128 runs (166 atoms): 93 to 1,556 s each on 16 vCPUs (AMD EPYC, Intel Xeon).", "HSE06 single point, 4 runs (166 atoms): 420 to 564 s each on 16 vCPUs (AMD EPYC)."]}